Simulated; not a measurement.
{"formula": "Ca2SnSbO6", "space_group": "P2_1/m", "property": "electric field gradients and quadrupole couplings", "method": {"name": "r²SCAN", "program": "dft", "known_error": "In our tests on 74 crystals, 83 quadrupole couplings of various elements lay typically 10% from the measured ones, and within 25% four times in five, though small ones can be far off."}, "notes": ["The gradients are for atoms at rest. Vzz is the tensor's principal value of largest size. A coupling is the size of eQVzz/h, for the isotope's tabulated quadrupole moment Q (Stone, IAEA, INDC(NDS)-0833, 2021). A site's number counts its element's sites in the structure's order.", "Spin–orbit coupling is left out, which can move the gradients at and beside Sn and Sb. In our tests it moved some heavy elements' by next to nothing, and Bi's in Bi₂Se₃ by over half."], "caution": "Some of these results are doubtful; see the notes after them.", "structure": {"cell": {"a": 5.56, "b": 8.008, "c": 5.771, "beta": 90.08}, "sites": [["Ca", "2e", 0.0153, 0.25, 0.4418], ["Ca", "2e", 0.4836, 0.25, 0.9465], ["Sn", "2a", 0, 0, 0], ["Sb", "2d", 0.5, 0, 0.5], ["O", "2e", 0.6002, 0.25, 0.5369], ["O", "2e", 0.8898, 0.25, 0.0427], ["O", "4f", 0.1943, 0.0573, 0.7022], ["O", "4f", 0.3008, 0.0572, 0.1986]], "relaxed_in": "r²SCAN", "starting_structure": "a calculated one from the Materials Project"}, "values": {"sites": {"Ca1": {"Vzz_1e21_V_per_m2": -3.05, "asymmetry": 0.12, "isotope": "43Ca", "quadrupole_coupling_size_MHz": 3.01, "highest_NQR_line_MHz": 0.644}, "Ca2": {"Vzz_1e21_V_per_m2": -2.36, "asymmetry": 0.5, "isotope": "43Ca", "quadrupole_coupling_size_MHz": 2.33, "highest_NQR_line_MHz": 0.486}, "Sn": {"Vzz_1e21_V_per_m2": 2.25, "asymmetry": 0.62}, "Sb": {"Vzz_1e21_V_per_m2": -1.93, "asymmetry": 0.81, "Vzz_axis": "at 38° to its shortest bond (to O)", "isotope": "121Sb", "quadrupole_coupling_size_MHz": 25.4, "highest_NQR_line_MHz": 6.92}, "O1": {"Vzz_1e21_V_per_m2": 12.4, "asymmetry": 0.08, "isotope": "17O", "quadrupole_coupling_size_MHz": 7.66, "highest_NQR_line_MHz": 2.29}, "O2": {"Vzz_1e21_V_per_m2": 9.25, "asymmetry": 0.18, "isotope": "17O", "quadrupole_coupling_size_MHz": 5.73, "highest_NQR_line_MHz": 1.71}, "O3": {"Vzz_1e21_V_per_m2": 9.62, "asymmetry": 0.03, "isotope": "17O", "quadrupole_coupling_size_MHz": 5.95, "highest_NQR_line_MHz": 1.79}, "O4": {"Vzz_1e21_V_per_m2": 9.59, "asymmetry": 0.02, "isotope": "17O", "quadrupole_coupling_size_MHz": 5.93, "highest_NQR_line_MHz": 1.78}}}, "ground_state": {"method": "r²SCAN", "program": "dft", "energy_above_hull_meV_per_atom": 112, "magnetic_order": "none"}, "notes_on_the_results": {"notes": ["By Löwdin's projections, Sb's p orbital along the axis of Vzz holds 0.59 electrons, and the two across it 0.58 each on average. These counts move charge from anions to cations, so they compare only between sites with like neighbours, and to about 0.03 electron. In our tests an imbalance of under 0.2 electron followed the gradient poorly.", "At Ca1, Ca2, Sn, O1, O2, O3 and O4, a coarser mesh of k-points may change the gradient by up to a quarter, or by 0.04 × 10²¹ V/m² where it is small.", "Where the asymmetry is near 1, Vzz's sign and axis say little.", "The remaining notes are on the crystal's structure and ground state.", "By the formula's charges, its Sb has a partly filled s shell, so in the real crystal those ions may split into two valences and open a gap. In our tests BaBiO₃, SrBiO₃ and BiO₂ were metals with one Bi site, but had gaps in lower forms with two."]}, "run_times": {"this_property": ["r²SCAN single point with electric field gradients, 2 runs (20 atoms): 12 s (350 k-points) and 27 s (720 k-points) on 16 vCPUs (AMD EPYC).", "r²SCAN single point (20 atoms, 350 k-points): 22 s on 16 vCPUs (AMD EPYC).", "Together these used 16 vCPU-minutes."]}}